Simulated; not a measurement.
{"subject": "A step of wet etching: the Si–Si bond of Si(SiH₃)₃–SiH₃, attacked in water by HF₂⁻ with NH₄⁺, with 3 further water molecules", "context": "The cluster is a free molecule that stands for one site of silicon, with no lattice to hold it. The etchant is met in buffered HF. Clusters and etchants are crossed systematically, so this needn't be a workable etch, and one step's rate isn't a film's etch rate.", "cluster_smiles": "[SiH3][Si:1]([SiH3])([SiH3])[SiH3:2]", "etchant_smiles": "[F-:3].F.[NH4+]", "numbered_atoms": "1 is the centre, 2 leaves it, and 3 or an atom like it attacks. Protons on N, O, S and halogens are free to move, so the names are of the starting forms.", "total_charge": 0, "method": {"search": "A learned potential (OrbMol-v2), with a correction for the solvent that we fitted to DFT, searched at random for the complexes, intermediates and saddles, with protons passing directly or by way of the other molecules. It kept only paths on which the named etchant breaks the named bond, though a water may bind the centre too, and which leave the cluster's other bonds whole. So an attack by another of the molecules, on another bond or on a capping group may be faster. Most of that search ran on a quicker network that we taught to copy the potential, which then refined the lowest. All structures are closed shells, so no path by way of radicals, or of the solid's own electrons and holes, was searched.", "structures_and_vibrations": "B3LYP-D4 in PySCF, in a C-PCM continuum of water with SMD's radii (but at least 2 Å for metals), then converged the lowest candidates, followed each saddle downhill to both its ends by relaxations in short steps, and gave the vibrations, by differences of its forces. Its basis is def2-SVP on H to F, and def2-TZVP on heavier atoms without the main groups' f functions, with diffuse functions on N, chalcogens and halogens. Every structure, vibration and energy here is from DFT or beyond. ", "energies": "Final energies are single points by PySCF, in the def2-TZVPD basis with density fitting, in SMD's continuum of water at 25 °C, with SMD18's radii for Br and I and at least 2 Å for each metal. Elements past Kr have def2's scalar-relativistic core potentials, and there is no other relativity, no spin–orbit coupling and no counterpoise correction. The second continuum is C-PCM, with 1.2 times the van der Waals radii (1.32 Å for H, and at least 2.4 Å for metals) and no surface tensions. The values in a vacuum are on the same structures. There most ions with two or more negative charges don't bind their last electrons, which only the basis holds in. CCSD(T) is a composite estimate of its basis limit in a vacuum, with ωB97M-V's solvation energy added: Hartree–Fock in quadruple zeta, MP2's correlation extrapolated from triple and quadruple zeta (both by PySCF), and Psi4's DLPNO-CCSD(T) less its local MP2 in triple zeta, with its normal cut-offs, but for a tight one on pairs and looser ones on triples. The bases are jun-cc-pV(n+d)Z for H, B to F and Al to Cl, cc-pwCVnZ for the d block, and aug-cc-pwCVnZ less its highest diffuse shell for the heavier p block, with core potentials from Cu on. The d block's outer cores and the heavier p block's d shells are correlated, and other cores are frozen. On 14 small reactions of ours, the local approximation was 0.014 eV (0.6% of their mean size) from canonical CCSD(T) on average, and at most 0.04 eV (3%), and bound every complex a little too weakly.", "charges_and_bond_orders": "Charges, Wiberg's bond orders (both in intrinsic atomic orbitals) and frontier levels are ωB97M-V's in SMD. Atoms are numbered by their lines in that point's own structure, and angles are in degrees.", "free_energies": "A free energy adds to each method's energy the zero-point and thermal terms of a rigid rotor and harmonic oscillator, with Grimme's free-rotor entropy for soft modes, at 1 mol/L. Each state is the lowest arrangement that was found for it, with no symmetry number or entropy of conformers, so values are for one bond. Changes of conformer and of hydrogen bonds, the moves of protons away from an intermediate's centre or within the reactants' and products' complexes, and a metal's uptake of water are all taken to be fast.", "barriers_and_rates": "The barrier is the largest rise in free energy along the path, from the separate reactants, their complex, or any intermediate that is reached before that rise's top. B3LYP-D4, with estimated thermal terms, judges which minima off the path are so reached. But where such a minimum seemed deep enough to raise the barrier, and its way in lay within about 30 kJ/mol of that top, ωB97M-V at 25 °C settles it for all methods. Every method's barrier is along the path that is lowest by ωB97M-V, which needn't be its own lowest. Rates are Eyring's, with no tunnelling or recrossing. The continuum is that of pure water at 25 °C at every temperature, which is a rough stand-in for a hot or concentrated bath, and its own entropy is counted in the energy. Bringing molecules together costs a gas's entropy here, so a barrier from the separate reactants probably grows too fast with temperature, by roughly 15 kJ/mol in 100 K, and these rates give no reliable activation energy."}, "known_errors": "These calculations missed their check against measurements, in every method. On 31 measured rates of molecules in water, ωB97M-V's barriers are 13 kJ/mol (17%) off on average, which is over a hundredfold in rate. It orders 49 of 53 clearly different pairs of molecules' rates rightly, but its differences are about as far off as the measured ones are large. Against 19 etch rates of Si, Ge and their compounds, each taken as one site's barrier, it's 27 kJ/mol (30%) off, and orders only 16 of 21 clear pairs rightly, so it doesn't predict selectivities. Its 22 activation energies are 30 kJ/mol (51%) too low on average. No molecule tested an oxidation, fluoride's attack on Si, or any bond of Si or Ge but Si–O, and nothing tested HfO₂, ZrO₂, a low-k film or any III–V compound but AlN. For Si–Si and Si–H bonds, ωB97M-V's barriers are 4 kJ/mol (5%) off on average against five etch rates of silicon, in baths with no oxidant. In our own tests, three new searches in place of the one, with an earlier and less thorough way of following them up, moved 102 barriers by 4 kJ/mol (6%) on average, 13 of them by over 10, and by at most 26. Converging and vibrating the structures again in a triple-zeta basis on every atom moved 21 smaller cases' barriers by 1.2 kJ/mol (1.4%) on average, and by at most 4. The forces leave out the grid's response. Adding it, on a finer grid, moved 34 structures' free energies by 0.3 kJ/mol on average (0.4% of a typical barrier), and by at most 3.", "separate_reactants": {"about": "The zero of every level is the cluster alone at 1 mol/L, and the etchant together with its waters at 1 mol/L, each in the continuum. That leaves out the coming together of HF₂⁻ and NH₄⁺ from a dilute bath, whose free energy is +11 kJ/mol by ωB97M-V at 1 mol/L, from three waters round each.", "cluster": {"centre": "Si2", "centre's_charge": -0.2, "centre's_neighbours": [{"atoms": "Si2–Si5", "group": "SiH₃, which leaves", "length_ang": 2.345, "bond_order": 0.99, "charge": 0.43}, {"atoms": "Si2–Si1", "group": "SiH₃", "length_ang": 2.344, "bond_order": 0.99, "charge": 0.43, "angle_from_the_leaving_atom": 109}, {"atoms": "Si2–Si3", "group": "SiH₃", "length_ang": 2.345, "bond_order": 0.99, "charge": 0.43, "angle_from_the_leaving_atom": 109}, {"atoms": "Si2–Si4", "group": "SiH₃", "length_ang": 2.344, "bond_order": 0.99, "charge": 0.43, "angle_from_the_leaving_atom": 109}], "highest_filled_eV": -9.749, "lowest_empty_eV": 0.969}, "etchant_with_its_waters": {"molecules": "HF₂⁻ + NH₄⁺ + 3 H₂O", "highest_filled_eV": -11.541}}, "mechanism": "direct: no adduct of the new group was found to lie on the path", "lowest_path_found": [{"point": "the reactants' complex", "molecules": "Si₅H₁₂ + HF₂⁻ + NH₄⁺ + 3 H₂O", "free_energy_at_25_C_kJ_per_mol": {"ωB97M-V": 31.7, "PBE0-D3(BJ)": 31.2, "r²SCAN-D4": 32.9, "LC-ωPBE-D3(BJ)": 28.8, "ωB97M-V in C-PCM": 40.9}, "energy_without_thermal_terms_by_ωB97M-V_kJ_per_mol": -20.1, "centre": "Si2", "centre's_charge": -0.2, "centre's_neighbours": [{"atoms": "Si2–Si5", "group": "SiH₃, which leaves", "length_ang": 2.345, "bond_order": 0.99, "charge": 0.42}, {"atoms": "Si2–Si1", "group": "SiH₃", "length_ang": 2.345, "bond_order": 0.99, "charge": 0.42, "angle_from_the_leaving_atom": 110}, {"atoms": "Si2–Si3", "group": "SiH₃", "length_ang": 2.346, "bond_order": 0.99, "charge": 0.42, "angle_from_the_leaving_atom": 108}, {"atoms": "Si2–Si4", "group": "SiH₃", "length_ang": 2.347, "bond_order": 0.99, "charge": 0.42, "angle_from_the_leaving_atom": 114}]}, {"point": "saddle 1", "what": "Between the two ends of its descents, Si2–F6 forms, Si2–Si5 breaks and H24 moves from F7 to Si5.", "unstable_mode_per_cm": "74i", "that_mode_mostly_changes": ["Si2–Si5", "Si5–H24"], "free_energy_at_25_C_kJ_per_mol": {"ωB97M-V": 135.7, "PBE0-D3(BJ)": 145.7, "r²SCAN-D4": 143.4, "LC-ωPBE-D3(BJ)": 153.3, "ωB97M-V in C-PCM": 143.4}, "energy_without_thermal_terms_by_ωB97M-V_kJ_per_mol": 77.7, "centre": "Si2", "centre's_charge": 0.43, "centre's_neighbours": [{"atoms": "Si2–Si5", "group": "SiH₃, which leaves", "length_ang": 3.259, "bond_order": 0.18, "charge": -0.1}, {"atoms": "Si2–Si1", "group": "SiH₃", "length_ang": 2.361, "bond_order": 0.97, "charge": 0.39, "angle_from_the_leaving_atom": 77}, {"atoms": "Si2–Si3", "group": "SiH₃", "length_ang": 2.353, "bond_order": 0.97, "charge": 0.4, "angle_from_the_leaving_atom": 84}, {"atoms": "Si2–Si4", "group": "SiH₃", "length_ang": 2.351, "bond_order": 0.97, "charge": 0.39, "angle_from_the_leaving_atom": 80}, {"atoms": "Si2–F6", "group": "F", "length_ang": 1.714, "bond_order": 0.49, "charge": -0.61, "hydrogen_bonds_accepted": 1, "angle_from_the_leaving_atom": 178}], "other_changing_bonds": [{"atoms": "Si5–H24", "length_ang": 2.04, "bond_order": 0.3}, {"atoms": "F7–H24", "length_ang": 1.03, "bond_order": 0.53}]}, {"point": "the products' complex", "molecules": "Si₄H₉F₂⁻ + SiH₄ + NH₄⁺ + 3 H₂O", "free_energy_at_25_C_kJ_per_mol": {"ωB97M-V": -32.9, "PBE0-D3(BJ)": 6.5, "r²SCAN-D4": -10.2, "LC-ωPBE-D3(BJ)": -12.3, "ωB97M-V in C-PCM": -25.8}, "energy_without_thermal_terms_by_ωB97M-V_kJ_per_mol": -84.3, "centre": "Si2", "centre's_charge": 0.6, "centre's_neighbours": [{"atoms": "Si2–Si5", "group": "SiH₄, which leaves", "length_ang": 4.273, "bond_order": 0, "charge": 0.58}, {"atoms": "Si2–Si1", "group": "SiH₃", "length_ang": 2.348, "bond_order": 0.96, "charge": 0.37}, {"atoms": "Si2–Si3", "group": "SiH₃", "length_ang": 2.351, "bond_order": 0.96, "charge": 0.36}, {"atoms": "Si2–Si4", "group": "SiH₃", "length_ang": 2.352, "bond_order": 0.96, "charge": 0.35}, {"atoms": "Si2–F6", "group": "F", "length_ang": 1.885, "bond_order": 0.34, "charge": -0.65, "hydrogen_bonds_accepted": 1}, {"atoms": "Si2–F7", "group": "F", "length_ang": 1.806, "bond_order": 0.39, "charge": -0.63, "hydrogen_bonds_accepted": 1}], "imaginary_modes_counted_as_real_per_cm": ["15i"]}], "barrier": {"at_25_C_kJ_per_mol": {"ωB97M-V": 135.7, "PBE0-D3(BJ)": 145.7, "r²SCAN-D4": 143.4, "LC-ωPBE-D3(BJ)": 153.3, "ωB97M-V in C-PCM": 143.4}, "range_over_the_methods_kJ_per_mol": 17.6, "that_range_as_percent_of_ωB97M-V's_barrier": 13, "by_ωB97M-V_it_runs": "from the separate reactants to saddle 1", "its_parts_by_ωB97M-V_kJ_per_mol": {"energy_in_a_vacuum": 102.0, "the_continuum": -24.3, "zero_point_energy": 3.3, "thermal_enthalpy": 0.6, "minus_T_times_entropy": 54.1}, "the_same_rise_by_the_structures'_B3LYP-D4_kJ_per_mol": 162.6}, "rates": [{"celsius": 25, "barrier_by_ωB97M-V_kJ_per_mol": 135.7, "log10_of_the_rate_per_second_with_1_mol_per_L_of_etchant_with_its_parts_together": {"ωB97M-V": -11.0, "PBE0-D3(BJ)": -12.7, "r²SCAN-D4": -12.3, "LC-ωPBE-D3(BJ)": -14.1, "ωB97M-V in C-PCM": -12.3}}, {"celsius": 80, "barrier_by_ωB97M-V_kJ_per_mol": 145.3, "log10_of_the_rate_per_second_with_1_mol_per_L_of_etchant_with_its_parts_together": {"ωB97M-V": -8.6, "PBE0-D3(BJ)": -10.1, "r²SCAN-D4": -9.8, "LC-ωPBE-D3(BJ)": -11.2, "ωB97M-V in C-PCM": -9.8}}], "net_reaction": {"about": "That bond's reaction with the neutral reagent, between separate molecules in the continuum with no explicit water, each at 1 mol/L but for water, which is pure. Against eight measured equilibria, ωB97M-V's net reactions are 28 kJ/mol (109%) too favourable for the four in which HF replaces a borate's OH, and 6 (47%) off on average for the rest. Against the NBS tables (Wagman et al., J. Phys. Chem. Ref. Data 11, Suppl. 2, 1982), ωB97M-V in SMD hydrates a lone HF 14 kJ/mol (43%) too weakly, and a water 4 kJ/mol (16%) too strongly, which by itself makes the side with HF too high.", "smiles": "F + [SiH3][Si]([SiH3])([SiH3])[SiH3] >> F[Si]([SiH3])([SiH3])[SiH3] + [SiH4]", "free_energy_at_25_C_kJ_per_mol": {"ωB97M-V": -78.7, "PBE0-D3(BJ)": -54.5, "r²SCAN-D4": -71.6, "LC-ωPBE-D3(BJ)": -61.7, "CCSD(T)": -69.8, "ωB97M-V in C-PCM": -79.9}, "energy_without_thermal_terms_by_ωB97M-V_kJ_per_mol": -68.6}, "other_saddles_or_held_points": {"about": "These are the structures' own B3LYP-D4 energies, with no thermal terms, above the reactants' complex. None is on the paths above.", "list": [{"between": ["the products' complex", "an adduct"], "is_a_saddle": true, "energy_kJ_per_mol": 118.4, "changing_bonds_ang": ["Si–Si 3.25", "Si–H 2.04", "F–H 1.03"]}, {"between": ["an intermediate with the bond broken and a new group on the centre", "an adduct"], "is_a_saddle": true, "energy_kJ_per_mol": 119.2, "changing_bonds_ang": ["Si–Si 3.46"]}, {"between": ["the products' complex", "an intermediate with the bond broken and a new group on the centre"], "is_a_saddle": true, "energy_kJ_per_mol": 123.1, "changing_bonds_ang": ["Si–H 1.91", "F–H 1.12", "O–H 1.24", "O–H 1.18"]}]}, "starts_in_the_search": 8960, "series": ["Si–SiH₃, with H or SiH₃ on the centre, in which what changes is the number of SiH₃ groups on the centre", "Si–SiH₃, with OH or SiH₃ on the centre, in which what changes is the number of SiH₃ groups on the centre", "Si–SiH₃, with F or SiH₃ on the centre, in which what changes is the number of SiH₃ groups on the centre", "Si–SiH₃, with SiH₃ or OSiH₃ on the centre, in which what changes is the number of OSiH₃ groups on the centre", "Si(SiH₃)₃–SiH₃ with each etchant"], "structures_ang": {"the separate cluster": ["Si -1.645 -0.179 1.660", "Si 0.002 0.001 0.002", "Si -0.176 2.089 -1.051", "Si 2.125 -0.210 0.975", "Si -0.302 -1.699 -1.583", "H -1.563 -1.501 2.335", "H -2.999 -0.040 1.061", "H -1.471 0.885 2.684", "H 0.858 2.225 -2.111", "H 0.011 3.185 -0.065", "H -1.516 2.241 -1.677", "H 2.344 0.861 1.983", "H 2.256 -1.527 1.652", "H 3.184 -0.105 -0.063", "H -1.643 -1.584 -2.216", "H 0.732 -1.605 -2.648", "H -0.197 -3.035 -0.939"], "the reactants' complex": ["Si 1.260 -2.812 -0.651", "Si 1.873 -0.903 0.566", "Si 3.462 -1.528 2.174", "Si 2.886 0.622 -0.902", "Si 0.004 -0.033 1.684", "F -4.111 1.482 0.338", "F -3.423 -0.184 -1.094", "N -1.084 0.559 -2.248", "O -2.169 3.254 0.989", "O -0.064 2.603 -0.639", "O -2.631 -2.515 0.002", "H 2.464 -3.439 -1.261", "H 0.324 -2.441 -1.747", "H 0.597 -3.815 0.222", "H 2.893 -2.535 3.108", "H 4.660 -2.118 1.519", "H 3.898 -0.348 2.968", "H 3.151 1.921 -0.231", "H 2.051 0.858 -2.107", "H 4.189 0.057 -1.348", "H 0.352 1.235 2.377", "H -0.435 -1.017 2.710", "H -1.128 0.210 0.762", "H -0.667 1.331 -1.669", "H -1.998 0.260 -1.830", "H -1.234 0.889 -3.206", "H -0.442 -0.241 -2.272", "H -3.796 0.707 -0.322", "H -1.916 3.072 1.907", "H -2.879 2.602 0.789", "H 0.188 3.397 -1.133", "H -0.811 2.884 -0.053", "H -2.540 -2.367 0.955", "H -2.925 -1.648 -0.359"], "saddle 1": ["Si -3.409 -1.828 -0.884", "Si -1.602 -0.496 -0.153", "Si -1.937 1.776 -0.665", "Si 0.397 -1.733 -0.125", "Si -1.050 -0.761 -3.354", "F -1.917 -0.399 1.528", "F 0.939 1.174 -2.122", "N 1.968 1.848 0.489", "O 4.021 0.096 1.310", "O 0.215 1.050 2.647", "O 2.280 -0.710 3.267", "H -2.991 -2.911 -1.809", "H -4.466 -1.013 -1.537", "H -4.005 -2.464 0.326", "H -0.789 2.634 -0.278", "H -2.268 2.019 -2.089", "H -3.106 2.204 0.157", "H 0.290 -2.888 -1.051", "H 1.608 -0.950 -0.464", "H 0.584 -2.280 1.251", "H -0.774 -2.213 -3.644", "H -2.549 -0.698 -3.498", "H -0.639 -0.117 -4.661", "H 0.229 0.457 -2.333", "H 1.245 1.650 1.211", "H 2.208 2.844 0.510", "H 2.814 1.272 0.710", "H 1.607 1.604 -0.449", "H 3.469 -0.246 2.058", "H 4.798 0.496 1.728", "H -0.010 1.710 3.321", "H -0.620 0.588 2.442", "H 1.514 -0.115 3.094", "H 1.949 -1.599 3.066"], "the products' complex": ["Si -3.019 -1.268 -1.332", "Si -1.168 -0.240 -0.318", "Si -1.449 1.924 0.557", "Si 0.722 -1.559 0.149", "Si 0.252 -1.797 -4.036", "F -1.868 -0.892 1.306", "F -0.510 0.379 -1.882", "N 1.600 0.941 3.337", "O 2.296 2.071 0.860", "O -0.806 -0.453 3.698", "O 1.869 1.601 -1.808", "H -2.965 -2.747 -1.151", "H -3.142 -1.009 -2.794", "H -4.287 -0.809 -0.696", "H -0.899 2.998 -0.317", "H -2.903 2.208 0.737", "H -0.824 2.076 1.899", "H 0.341 -3.001 0.129", "H 1.850 -1.391 -0.807", "H 1.256 -1.290 1.513", "H -0.302 -2.457 -2.830", "H -0.758 -0.898 -4.640", "H 0.605 -2.848 -5.027", "H 1.477 -1.040 -3.693", "H 1.771 1.289 2.364", "H 1.616 1.737 3.984", "H 0.676 0.447 3.419", "H 2.351 0.293 3.597", "H 2.138 1.860 -0.094", "H 3.237 2.296 0.913", "H -1.443 0.081 4.197", "H -1.237 -0.616 2.825", "H 2.519 0.972 -2.158", "H 1.003 1.142 -1.903"]}, "run_times": ["search by a learned potential (OrbMol-v2) plus a model of solvation (34 atoms): 927 s on 32 vCPUs (AMD EPYC).", "convergence of saddles, with the descents to their ends, by B3LYP-D4 in C-PCM water, in PySCF, 10 runs (34 atoms): 370 to 5,023 s each on 16 vCPUs (AMD EPYC, Intel Xeon).", "relaxation of the lowest candidates by B3LYP-D4 in C-PCM water, in PySCF, 2 runs (34 atoms): 667 to 799 s each on 16 vCPUs (AMD EPYC).", "vibrations by B3LYP-D4 in C-PCM water, in PySCF, 3 runs (34 atoms): 1,123 to 1,635 s each on 32 vCPUs (AMD EPYC).", "search by a learned potential (OrbMol-v2) plus a model of solvation, 3 runs (14 to 17 atoms): 19 to 483 s each on 16 vCPUs (AMD EPYC).", "relaxation of the lowest candidates by B3LYP-D4 in C-PCM water, in PySCF (17 atoms): 21 s on 8 vCPUs (AMD EPYC).", "vibrations by B3LYP-D4 in C-PCM water, in PySCF, 3 runs (14 to 17 atoms): 146 to 277 s each on 16 vCPUs (AMD EPYC).", "relaxation of the lowest candidates by B3LYP-D4 in C-PCM water, in PySCF, 4 runs (2 to 17 atoms): 12 to 150 s each on 4 vCPUs (AMD EPYC).", "search by a learned potential (OrbMol-v2) plus a model of solvation, 2 runs (2 to 5 atoms): 11 to 16 s each on 4 vCPUs (AMD EPYC).", "vibrations by B3LYP-D4 in C-PCM water, in PySCF, 2 runs (2 to 5 atoms): 7 to 13 s each on 4 vCPUs (AMD EPYC).", "def2-TZVPD single points in PySCF, in four functionals in SMD water, and in ωB97M-V also in C-PCM and a vacuum, 3 runs (34 atoms): 822 to 911 s each on 8 vCPUs (AMD EPYC, Intel Xeon).", "def2-TZVPD single points in PySCF, in four functionals in SMD water, and in ωB97M-V also in C-PCM and a vacuum, 5 runs (2 to 17 atoms): 11 to 171 s each on 4 vCPUs (AMD EPYC)."]}